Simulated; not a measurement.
{"material": "Cu₂As on Ge(001)", "family": "metallic compounds on silicon and germanium", "design": {"semiconductor": "Ge", "face": "(001)", "contact": "Cu2As"}, "name": "Cu₂As on Ge(001)", "semiconductor": "Ge", "semiconductor_face": "(001)", "contact": "Cu2As", "contact_structure": "relaxed from COD 1527863", "contact_space_group": "P4/nmm", "spin": "none, so any magnetic order is left out", "terminating_element": null, "segregated_element": null, "method": "Periodic cells of alternating semiconductor and contact, each with two interfaces and its own orientation of the contact, which takes the strain. The learned potential PET-MAD chose each cell's endings and arrangement. Our DFT code then relaxed all but the semiconductor's middle in r²SCAN (PAW, 480 eV). A barrier joins r²SCAN's Fermi level to the bulk's HSE06 band edges through the electrostatic potential in that middle, with spin–orbit coupling in the valence edge. It and the interface energy are means of the cell's two interfaces. The interface energy is against the bulk semiconductor and the strained contact, whose strain energy is the learned potential's, at the chemical potentials given, which are in the middle of any range that is left free, and against the pure element for any added atoms. That with no reservoir has each cell at the potentials that favour it least, of those that the two crystals allow. A relaxation has settled once its forces are under 0.12 eV/Å and the next step promises under 0.03 eV, or once they are under 0.35 eV/Å and two steps have gained under 0.03 eV.", "check_against_measurements": {"summary": "This method failed its comparison with measurements on such contacts. Against published barriers of 12 compound contacts on Si and Ge, half of them sputtered nitrides and most with one reading, it was 0.30 eV off (root mean square). The difference between two contacts was 0.36 eV off, which is worse than the 0.26 eV of predicting none, and had the right sign in only 7 of 18 pairs that differ by 0.2 eV or more. Three of the nitrides, including the worst miss, had an amorphous layer at the interface, which the calculation lacks, but it fails without them too. SiGe and interface energies are unchecked. So these values are this method's, and aren't known to be a real contact's.", "properties": {}}, "known_limit": "In the comparison with measurements, six of the seven contacts on Ge whose electron barriers were calculated under 0.35 eV measure 0.49 to 0.60 eV. So a low calculated electron barrier on Ge, or a high one for holes, is probably not a real contact's.", "notes": ["arsenic's chemical potential is against its layers as r²SCAN relaxed them, which lie much further apart than in grey arsenic", "every interface is clean and at 0 K; the search lets the outer 3 to 4 Å of each crystal mix, which for a reactive metal can take up most or all of the contact, as that may be only 11 Å thick", "the search is short and can miss the lowest arrangement, and the barriers have no image lowering or band bending", "the k-mesh is shifted to leave out the zone's centre, so states at a band's very edge aren't sampled; a negative barrier means that the Fermi level lies in the band, and its size is rough", "VASP supplied the band edges' small steps from the k-mesh to the true extrema, and the spin–orbit shift"], "caution": "Some of these results are doubtful; see the notes after them.", "electron_barrier_eV": 0.25, "hole_barrier_eV": 0.4, "hse06_band_gap_eV": 0.65, "interface_energy_J_per_m2": 0.05, "interface_energy_with_no_reservoir_J_per_m2": 0.05, "values_are": "means over the cells", "cells_without_a_result": 0, "barrier_standard_error_eV": 0.1, "barrier_standard_error_is": "from the 0.14 eV by which such a contact's cells usually scatter", "chemical_potentials_against_the_elements_eV": {"Ge": 0.0, "Cu": 0.01, "As": 0.01}, "cells": [{"contact_face": "(110)", "contact_strains_percent": [6.2, -3.3], "area_angstrom2": 64.4, "formula": "As24Cu43Ge72", "electron_barrier_eV": 0.31, "hole_barrier_eV": 0.34, "interface_energy_J_per_m2": 0.16, "k_mesh": [4, 4, 1], "largest_force_eV_per_angstrom": 0.054, "relaxation_settled": true, "thickest_mixed_layer_angstrom": 0.0, "contact_atoms": 67, "contact_atoms_over_3.6_angstrom_from_the_semiconductors": 58, "structure_from_the_learned_potential": {"lattice_angstrom": [[8.027, 0.0, 0.0], [0.0, 8.027, 0.0], [-4.043, -2.011, 41.374]], "species": ["Cu", "Cu", "Cu", "Cu", "As", "Cu", "Cu", "As", "As", "As", "Cu", "Cu", "Cu", "Cu", "Cu", "As", "As", "As", "As", "Ge", "Ge", "Ge", "Ge", "Ge", "Ge", "Ge", "Ge", "Ge", "Ge", "Ge", "Ge", "Ge", "Ge", "Ge", "Ge", "Ge", "Ge", "Ge", "Ge", "Ge", "Ge", "Ge", "Ge", "Ge", "Ge", "Ge", "Ge", "Ge", "Ge", "Ge", "Ge", "Ge", "Ge", "Ge", "Ge", "Ge", "Ge", "Ge", "Ge", "Ge", "Ge", "Ge", "Ge", "Ge", "Ge", "Ge", "Ge", "Ge", "Ge", "Ge", "Ge", "Ge", "Ge", "Ge", "Ge", "Ge", "Ge", "Ge", "Ge", "Ge", "Ge", "Ge", "Ge", "Ge", "Ge", "Ge", "Ge", "Ge", "Ge", "Ge", "Ge", "As", "As", "As", "As", "Cu", "Cu", "Cu", "Cu", "Cu", "Cu", "As", "As", "Cu", "As", "As", "Cu", "Cu", "Cu", "Cu", "Cu", "Cu", "Cu", "Cu", "Cu", "As", "As", "As", "As", "Cu", "Cu", "Cu", "Cu", "Cu", "Cu", "Cu", "Cu", "As", "As", "As", "As", "Cu", "Cu", "Cu", "Cu", "Cu", "Cu", "Cu", "Cu"], "cartesian_positions_angstrom": [[2.047, 8.024, -16.917], [6.145, 4.013, -16.866], [-0.032, 1.862, -16.839], [3.978, 6.132, -16.692], [1.862, 5.968, -15.54], [4.022, 3.588, -15.411], [7.988, 7.639, -15.381], [6.094, 6.088, -15.569], [2.038, 2.033, -15.525], [6.019, 1.967, -15.474], [4.079, 0.429, -15.368], [6.069, 4.081, -14.161], [2.023, 8.011, -14.082], [2.005, 4.04, -14.08], [6.037, 8.02, -13.946], [8.031, 4.033, -12.893], [4.054, 4.023, -12.867], [4.001, 8.025, -12.801], [0.048, 8.036, -12.794], [4.018, 2.033, -11.384], [8.034, 2.064, -11.387], [8.037, 5.992, -11.383], [4.014, 6.003, -11.368], [6.026, 2.016, -9.966], [2.009, 2.029, -9.964], [6.031, 6.022, -9.963], [2.004, 6.012, -9.954], [2.013, 8.035, -8.55], [6.024, 4.018, -8.536], [6.025, 8.033, -8.545], [2.014, 4.018, -8.523], [4.016, 0.006, -7.114], [8.032, 0.006, -7.114], [8.028, 4.015, -7.104], [4.021, 4.016, -7.102], [4.014, 6.026, -5.683], [4.014, 2.008, -5.681], [0.001, 6.025, -5.684], [0.0, 2.008, -5.682], [6.02, 2.007, -4.257], [6.02, 6.02, -4.257], [2.007, 2.007, -4.257], [2.007, 6.02, -4.257], [6.02, 4.013, -2.838], [6.02, 8.027, -2.838], [2.007, 4.013, -2.838], [2.007, 8.027, -2.838], [0.0, 0.0, -1.419], [0.0, 4.013, -1.419], [4.013, 0.0, -1.419], [4.013, 4.013, -1.419], [0.0, 2.007, 0.0], [0.0, 6.02, 0.0], [4.013, 2.007, 0.0], [4.013, 6.02, 0.0], [2.007, 6.02, 1.419], [2.007, 2.007, 1.419], [6.02, 6.02, 1.419], [6.02, 2.007, 1.419], [2.007, 8.027, 2.838], [2.007, 4.013, 2.838], [6.02, 8.027, 2.838], [6.02, 4.013, 2.838], [4.013, 4.013, 4.257], [4.013, 0.0, 4.257], [8.027, 4.013, 4.257], [8.027, 0.0, 4.257], [4.012, 6.018, 5.684], [4.012, 2.008, 5.679], [8.022, 6.019, 5.685], [8.02, 2.007, 5.68], [2.002, 2.004, 7.096], [2.003, 6.014, 7.107], [6.014, 6.013, 7.117], [6.014, 2.004, 7.109], [2.001, 0.002, 8.521], [1.993, 4.003, 8.529], [6.01, 8.026, 8.537], [6.012, 4.003, 8.548], [-0.0, 8.027, 9.954], [3.991, 3.997, 9.968], [3.995, 8.025, 9.963], [-0.003, 4.0, 9.977], [0.019, 6.026, 11.372], [3.961, 6.013, 11.372], [0.023, 1.986, 11.404], [3.968, 1.994, 11.408], [6.003, 6.032, 12.725], [6.011, 1.976, 12.772], [1.988, 6.044, 12.837], [1.992, 1.947, 12.883], [6.053, 4.024, 14.198], [5.962, 8.001, 14.261], [1.988, 4.024, 14.283], [1.992, 7.98, 14.376], [4.051, 4.091, 15.43], [7.982, 7.898, 15.529], [8.004, 4.082, 15.544], [3.983, 7.929, 15.626], [6.059, 5.967, 15.927], [5.999, 3.403, 16.83], [8.047, 1.951, 16.934], [3.958, 2.06, 16.918], [2.058, 4.41, 16.853], [3.918, 5.978, 17.148], [0.17, 6.076, 17.152], [6.006, 0.574, 16.845], [3.89, 0.056, 18.388], [2.015, 2.142, 18.349], [-0.01, 3.942, 18.408], [6.035, 5.775, 18.367], [2.049, 6.02, 18.839], [5.95, 1.986, 18.868], [-0.126, 0.057, 18.633], [4.028, 3.879, 18.731], [6.125, 4.062, 20.189], [1.965, 0.154, 20.026], [5.856, 7.882, 20.098], [1.952, 3.897, 20.204], [4.302, 6.042, 20.185], [0.26, 2.147, 20.199], [7.779, 5.862, 20.156], [3.75, 1.735, 20.349], [-0.096, -0.006, 21.457], [4.014, 3.918, 21.567], [6.076, 1.958, 21.449], [1.995, 6.084, 21.38], [4.066, 6.076, 22.729], [0.14, 2.108, 22.801], [4.025, 1.822, 22.882], [7.916, 5.898, 22.715], [2.19, 0.291, 22.562], [6.278, 4.113, 22.757], [5.71, 7.871, 22.715], [1.688, 3.976, 22.797], [6.102, 2.012, 24.275], [1.97, 6.138, 24.159], [3.983, 3.933, 24.154], [-0.028, -0.032, 24.059]]}, "structure_relaxed_in_r2scan": {"lattice_angstrom": [[8.027, 0.0, 0.0], [0.0, 8.027, 0.0], [-4.049, -1.978, 41.374]], "species": ["Cu", "Cu", "Cu", "Cu", "As", "Cu", "Cu", "As", "As", "As", "Cu", "Cu", "Cu", "Cu", "Cu", "As", "As", "As", "As", "Ge", "Ge", "Ge", "Ge", "Ge", "Ge", "Ge", "Ge", "Ge", "Ge", "Ge", "Ge", "Ge", "Ge", "Ge", "Ge", "Ge", "Ge", "Ge", "Ge", "Ge", "Ge", "Ge", "Ge", "Ge", "Ge", "Ge", "Ge", "Ge", "Ge", "Ge", "Ge", "Ge", "Ge", "Ge", "Ge", "Ge", "Ge", "Ge", "Ge", "Ge", "Ge", "Ge", "Ge", "Ge", "Ge", "Ge", "Ge", "Ge", "Ge", "Ge", "Ge", "Ge", "Ge", "Ge", "Ge", "Ge", "Ge", "Ge", "Ge", "Ge", "Ge", "Ge", "Ge", "Ge", "Ge", "Ge", "Ge", "Ge", "Ge", "Ge", "Ge", "As", "As", "As", "As", "Cu", "Cu", "Cu", "Cu", "Cu", "Cu", "As", "As", "Cu", "As", "As", "Cu", "Cu", "Cu", "Cu", "Cu", "Cu", "Cu", "Cu", "Cu", "As", "As", "As", "As", "Cu", "Cu", "Cu", "Cu", "Cu", "Cu", "Cu", "Cu", "As", "As", "As", "As", "Cu", "Cu", "Cu", "Cu", "Cu", "Cu", "Cu", "Cu"], "cartesian_positions_angstrom": [[2.097, 8.11, -16.797], [6.206, 3.847, -16.805], [-0.049, 1.826, -16.89], [3.904, 6.266, -16.775], [1.906, 5.956, -15.47], [4.041, 3.45, -15.393], [7.948, 7.522, -15.451], [6.039, 6.021, -15.625], [1.954, 2.146, -15.467], [6.166, 1.937, -15.288], [4.062, 0.753, -15.318], [6.074, 4.078, -14.172], [1.996, 8.056, -14.142], [2.042, 4.066, -13.992], [5.992, 7.925, -13.98], [8.031, 4.05, -12.902], [4.092, 4.014, -12.856], [3.963, 8.002, -12.833], [0.02, 8.025, -12.849], [4.018, 2.004, -11.404], [8.019, 2.055, -11.422], [8.03, 6.006, -11.395], [4.002, 6.0, -11.371], [6.026, 2.005, -9.98], [1.999, 2.014, -9.992], [6.023, 6.03, -9.972], [1.996, 6.011, -9.958], [2.007, 8.034, -8.555], [6.019, 4.015, -8.552], [6.026, 8.032, -8.543], [2.002, 4.005, -8.539], [4.013, 0.005, -7.12], [8.031, 0.002, -7.115], [8.021, 4.01, -7.114], [4.014, 4.013, -7.117], [4.013, 6.023, -5.69], [4.014, 2.007, -5.686], [0.0, 6.02, -5.687], [-0.0, 2.006, -5.684], [6.02, 2.007, -4.257], [6.02, 6.02, -4.257], [2.007, 2.007, -4.257], [2.007, 6.02, -4.257], [6.02, 4.013, -2.838], [6.02, 8.027, -2.838], [2.007, 4.013, -2.838], [2.007, 8.027, -2.838], [0.0, 0.0, -1.419], [0.0, 4.013, -1.419], [4.013, 0.0, -1.419], [4.013, 4.013, -1.419], [0.0, 2.007, 0.0], [0.0, 6.02, 0.0], [4.013, 2.007, 0.0], [4.013, 6.02, 0.0], [2.007, 6.02, 1.419], [2.007, 2.007, 1.419], [6.02, 6.02, 1.419], [6.02, 2.007, 1.419], [2.007, 8.027, 2.838], [2.007, 4.013, 2.838], [6.02, 8.027, 2.838], [6.02, 4.013, 2.838], [4.013, 4.013, 4.257], [4.013, 0.0, 4.257], [8.027, 4.013, 4.257], [8.027, 0.0, 4.257], [4.012, 6.018, 5.686], [4.013, 2.008, 5.683], [8.021, 6.019, 5.69], [8.02, 2.007, 5.683], [2.003, 2.012, 7.1], [2.005, 6.017, 7.113], [6.014, 6.017, 7.123], [6.016, 2.008, 7.117], [2.011, 0.008, 8.522], [1.994, 4.007, 8.541], [6.016, 8.029, 8.548], [6.007, 4.008, 8.556], [0.015, 8.038, 9.953], [3.991, 3.993, 9.98], [4.001, 8.032, 9.971], [-0.008, 4.019, 9.981], [0.017, 6.044, 11.388], [3.971, 6.014, 11.378], [0.025, 2.004, 11.4], [3.99, 1.994, 11.433], [6.0, 6.071, 12.749], [6.039, 1.948, 12.806], [1.999, 6.05, 12.851], [1.99, 1.96, 12.881], [6.163, 4.041, 14.169], [5.884, 8.0, 14.323], [2.05, 4.024, 14.301], [1.919, 7.998, 14.373], [4.146, 4.15, 15.361], [7.912, 7.711, 15.496], [8.109, 3.977, 15.582], [3.872, 8.145, 15.641], [6.262, 5.556, 16.239], [6.002, 3.02, 16.575], [8.085, 1.783, 16.871], [3.81, 2.195, 16.898], [2.202, 4.323, 16.975], [4.014, 6.101, 16.944], [0.373, 6.062, 17.232], [6.007, 0.396, 16.932], [3.841, 0.145, 18.291], [1.923, 2.098, 18.434], [-0.261, 3.874, 18.153], [5.943, 6.129, 18.547], [2.495, 5.998, 18.858], [5.87, 2.1, 18.848], [-0.202, 0.131, 18.731], [4.052, 3.929, 18.822], [6.165, 4.18, 20.165], [1.96, 0.062, 20.009], [5.719, 8.026, 20.074], [1.944, 3.914, 20.177], [4.48, 6.039, 20.58], [0.128, 2.325, 20.177], [8.13, 5.796, 19.799], [3.73, 1.692, 20.335], [-0.173, 0.036, 21.333], [3.909, 3.827, 21.602], [6.067, 2.056, 21.515], [2.038, 6.043, 21.446], [4.0, 5.902, 22.993], [0.206, 2.22, 22.76], [4.05, 1.712, 22.869], [7.896, 5.993, 22.682], [2.037, 0.41, 22.487], [6.115, 4.342, 22.708], [5.637, 7.717, 22.558], [1.831, 4.036, 23.097], [6.231, 2.161, 24.224], [1.813, 6.339, 24.213], [4.077, 3.662, 24.277], [-0.184, 0.076, 23.926]]}}, {"contact_face": "(001)", "contact_strains_percent": [6.2, 6.2], "area_angstrom2": 64.4, "formula": "As24Cu40Ge64", "electron_barrier_eV": 0.2, "hole_barrier_eV": 0.46, "interface_energy_J_per_m2": -0.06, "k_mesh": [4, 4, 1], "largest_force_eV_per_angstrom": 0.052, "relaxation_settled": true, "thickest_mixed_layer_angstrom": 0.0, "contact_atoms": 64, "contact_atoms_over_3.6_angstrom_from_the_semiconductors": 56, "structure_from_the_learned_potential": {"lattice_angstrom": [[8.027, 0.0, 0.0], [0.0, 8.027, 0.0], [3.996, 1.995, 38.145]], "species": ["As", "As", "As", "As", "Cu", "Cu", "Cu", "Cu", "Cu", "Cu", "Cu", "Cu", "As", "As", "As", "As", "Ge", "Ge", "Ge", "Ge", "Ge", "Ge", "Ge", "Ge", "Ge", "Ge", "Ge", "Ge", "Ge", "Ge", "Ge", "Ge", "Ge", "Ge", "Ge", "Ge", "Ge", "Ge", "Ge", "Ge", "Ge", "Ge", "Ge", "Ge", "Ge", "Ge", "Ge", "Ge", "Ge", "Ge", "Ge", "Ge", "Ge", "Ge", "Ge", "Ge", "Ge", "Ge", "Ge", "Ge", "Ge", "Ge", "Ge", "Ge", "Ge", "Ge", "Ge", "Ge", "Ge", "Ge", "Ge", "Ge", "Ge", "Ge", "Ge", "Ge", "Ge", "Ge", "Ge", "Ge", "As", "As", "As", "As", "Cu", "Cu", "Cu", "Cu", "Cu", "Cu", "Cu", "Cu", "As", "As", "As", "As", "Cu", "Cu", "Cu", "Cu", "Cu", "Cu", "Cu", "Cu", "As", "As", "As", "As", "Cu", "Cu", "Cu", "Cu", "Cu", "Cu", "Cu", "Cu", "As", "As", "As", "As", "Cu", "Cu", "Cu", "Cu", "Cu", "Cu", "Cu", "Cu"], "cartesian_positions_angstrom": [[6.063, 8.037, -14.114], [2.05, 8.037, -14.114], [6.063, 4.024, -14.113], [2.05, 4.024, -14.114], [0.557, 6.029, -13.984], [4.57, 6.029, -13.984], [4.57, 2.016, -13.984], [0.557, 2.016, -13.985], [3.992, 4.023, -12.644], [8.006, 8.037, -12.644], [3.993, 8.037, -12.644], [8.006, 4.023, -12.644], [8.035, 6.031, -11.422], [4.022, 2.018, -11.421], [8.035, 2.018, -11.422], [4.022, 6.031, -11.421], [2.007, 2.014, -9.959], [2.007, 6.027, -9.959], [6.02, 6.027, -9.959], [6.02, 2.014, -9.959], [6.027, 4.02, -8.54], [2.014, 4.019, -8.54], [2.014, 8.033, -8.54], [6.027, 8.033, -8.54], [8.032, 4.017, -7.115], [4.019, 8.031, -7.115], [4.019, 4.017, -7.115], [8.032, 0.004, -7.115], [4.014, 6.024, -5.684], [4.014, 2.01, -5.684], [0.001, 6.023, -5.684], [0.001, 2.01, -5.684], [6.02, 2.007, -4.257], [6.02, 6.02, -4.257], [2.007, 2.007, -4.257], [2.007, 6.02, -4.257], [6.02, 4.013, -2.838], [6.02, 8.027, -2.838], [2.007, 4.013, -2.838], [2.007, 8.027, -2.838], [0.0, 0.0, -1.419], [0.0, 4.013, -1.419], [4.013, 0.0, -1.419], [4.013, 4.013, -1.419], [0.0, 2.007, 0.0], [0.0, 6.02, 0.0], [4.013, 2.007, 0.0], [4.013, 6.02, 0.0], [2.007, 6.02, 1.419], [2.007, 2.007, 1.419], [6.02, 6.02, 1.419], [6.02, 2.007, 1.419], [2.007, 8.027, 2.838], [2.007, 4.013, 2.838], [6.02, 8.027, 2.838], [6.02, 4.013, 2.838], [4.013, 4.013, 4.257], [4.013, 0.0, 4.257], [8.027, 4.013, 4.257], [8.027, 0.0, 4.257], [4.009, 6.019, 5.682], [4.008, 2.007, 5.683], [8.023, 6.02, 5.682], [8.02, 2.006, 5.683], [6.016, 6.019, 7.109], [6.012, 2.004, 7.109], [2.0, 2.003, 7.107], [2.001, 6.018, 7.108], [6.009, 4.011, 8.539], [6.01, 8.024, 8.541], [1.997, -0.004, 8.538], [1.997, 4.01, 8.537], [4.001, 4.004, 9.961], [8.016, 4.005, 9.961], [4.002, 8.017, 9.962], [8.017, 8.018, 9.962], [3.99, 1.998, 11.378], [3.991, 6.01, 11.378], [8.004, 6.012, 11.378], [8.004, 1.998, 11.377], [1.991, 2.003, 12.839], [1.991, 6.016, 12.838], [6.004, 6.017, 12.838], [6.004, 2.004, 12.838], [1.962, 8.022, 14.063], [5.976, 8.023, 14.064], [5.976, 4.01, 14.064], [1.964, 4.009, 14.065], [2.537, 2.0, 15.406], [6.549, 6.014, 15.407], [2.538, 6.014, 15.405], [6.551, 2.002, 15.404], [4.031, 8.02, 15.535], [0.018, 8.022, 15.535], [0.018, 4.009, 15.535], [4.032, 4.006, 15.535], [1.949, 8.021, 17.05], [1.948, 4.008, 17.05], [5.962, 8.018, 17.05], [5.962, 4.004, 17.05], [4.347, 1.998, 17.111], [4.348, 6.011, 17.111], [0.334, 2.001, 17.11], [0.334, 6.014, 17.111], [2.271, 2.002, 18.587], [2.272, 6.015, 18.587], [6.285, 1.999, 18.587], [6.285, 6.012, 18.587], [3.842, 8.018, 18.626], [3.843, 4.005, 18.626], [-0.17, 8.019, 18.626], [-0.17, 4.005, 18.626], [1.849, 2.006, 20.945], [1.849, 6.019, 20.944], [5.862, 2.007, 20.945], [5.862, 6.02, 20.945], [4.289, 8.027, 20.978], [4.29, 4.013, 20.978], [0.276, 8.026, 20.978], [0.277, 4.012, 20.978], [2.35, 8.025, 22.456], [2.35, 4.012, 22.456], [6.363, 8.026, 22.456], [6.364, 4.012, 22.456], [3.963, 2.005, 22.516], [3.963, 6.019, 22.516], [-0.05, 2.005, 22.516], [-0.05, 6.019, 22.516]]}, "structure_relaxed_in_r2scan": {"lattice_angstrom": [[8.027, 0.0, 0.0], [0.0, 8.027, 0.0], [3.973, 1.994, 38.116]], "species": ["As", "As", "As", "As", "Cu", "Cu", "Cu", "Cu", "Cu", "Cu", "Cu", "Cu", "As", "As", "As", "As", "Ge", "Ge", "Ge", "Ge", "Ge", "Ge", "Ge", "Ge", "Ge", "Ge", "Ge", "Ge", "Ge", "Ge", "Ge", "Ge", "Ge", "Ge", "Ge", "Ge", "Ge", "Ge", "Ge", "Ge", "Ge", "Ge", "Ge", "Ge", "Ge", "Ge", "Ge", "Ge", "Ge", "Ge", "Ge", "Ge", "Ge", "Ge", "Ge", "Ge", "Ge", "Ge", "Ge", "Ge", "Ge", "Ge", "Ge", "Ge", "Ge", "Ge", "Ge", "Ge", "Ge", "Ge", "Ge", "Ge", "Ge", "Ge", "Ge", "Ge", "Ge", "Ge", "Ge", "Ge", "As", "As", "As", "As", "Cu", "Cu", "Cu", "Cu", "Cu", "Cu", "Cu", "Cu", "As", "As", "As", "As", "Cu", "Cu", "Cu", "Cu", "Cu", "Cu", "Cu", "Cu", "As", "As", "As", "As", "Cu", "Cu", "Cu", "Cu", "Cu", "Cu", "Cu", "Cu", "As", "As", "As", "As", "Cu", "Cu", "Cu", "Cu", "Cu", "Cu", "Cu", "Cu"], "cartesian_positions_angstrom": [[6.045, 8.035, -14.097], [2.031, 8.035, -14.097], [6.045, 4.022, -14.097], [2.031, 4.022, -14.097], [0.572, 6.028, -13.965], [4.585, 6.028, -13.965], [4.585, 2.014, -13.965], [0.572, 2.015, -13.965], [3.961, 4.021, -12.625], [7.974, 8.034, -12.625], [3.961, 8.034, -12.625], [7.974, 4.021, -12.625], [8.033, 6.027, -11.434], [4.02, 2.014, -11.434], [8.033, 2.014, -11.434], [4.02, 6.027, -11.434], [2.005, 2.011, -9.975], [2.005, 6.025, -9.975], [6.018, 6.024, -9.975], [6.018, 2.011, -9.975], [6.026, 4.017, -8.549], [2.013, 4.017, -8.549], [2.013, 8.031, -8.549], [6.026, 8.031, -8.549], [8.031, 4.016, -7.119], [4.018, 8.029, -7.119], [4.018, 4.016, -7.119], [8.031, 0.003, -7.119], [4.014, 6.022, -5.687], [4.014, 2.009, -5.687], [0.001, 6.022, -5.687], [0.001, 2.009, -5.687], [6.02, 2.007, -4.257], [6.02, 6.02, -4.257], [2.007, 2.007, -4.257], [2.007, 6.02, -4.257], [6.02, 4.013, -2.838], [6.02, 8.027, -2.838], [2.007, 4.013, -2.838], [2.007, 8.027, -2.838], [0.0, 0.0, -1.419], [0.0, 4.013, -1.419], [4.013, 0.0, -1.419], [4.013, 4.013, -1.419], [0.0, 2.007, 0.0], [0.0, 6.02, 0.0], [4.013, 2.007, 0.0], [4.013, 6.02, 0.0], [2.007, 6.02, 1.419], [2.007, 2.007, 1.419], [6.02, 6.02, 1.419], [6.02, 2.007, 1.419], [2.007, 8.027, 2.838], [2.007, 4.013, 2.838], [6.02, 8.027, 2.838], [6.02, 4.013, 2.838], [4.013, 4.013, 4.257], [4.013, 0.0, 4.257], [8.027, 4.013, 4.257], [8.027, 0.0, 4.257], [4.01, 6.02, 5.687], [4.01, 2.006, 5.687], [8.023, 6.02, 5.687], [8.023, 2.006, 5.687], [6.016, 6.018, 7.116], [6.016, 2.004, 7.116], [2.002, 2.004, 7.116], [2.002, 6.017, 7.116], [6.012, 4.01, 8.548], [6.013, 8.024, 8.548], [2.0, -0.003, 8.548], [1.999, 4.01, 8.548], [4.006, 4.008, 9.979], [8.019, 4.008, 9.979], [4.006, 8.021, 9.98], [8.019, 8.021, 9.979], [3.992, 2.001, 11.406], [3.992, 6.014, 11.406], [8.005, 6.014, 11.406], [8.005, 2.001, 11.406], [1.991, 2.001, 12.866], [1.992, 6.014, 12.866], [6.005, 6.015, 12.866], [6.005, 2.001, 12.865], [1.926, 8.021, 14.057], [5.939, 8.021, 14.057], [5.939, 4.008, 14.057], [1.926, 4.008, 14.058], [2.546, 2.0, 15.399], [6.558, 6.014, 15.399], [2.547, 6.014, 15.398], [6.56, 2.001, 15.398], [4.007, 8.02, 15.531], [-0.007, 8.02, 15.531], [-0.007, 4.008, 15.531], [4.007, 4.007, 15.531], [1.952, 8.02, 17.022], [1.952, 4.007, 17.022], [5.966, 8.02, 17.022], [5.966, 4.006, 17.022], [4.369, 1.999, 17.111], [4.369, 6.013, 17.112], [0.356, 2.001, 17.111], [0.356, 6.014, 17.111], [2.294, 2.0, 18.626], [2.295, 6.013, 18.626], [6.308, 2.0, 18.626], [6.308, 6.013, 18.626], [3.867, 8.019, 18.579], [3.867, 4.006, 18.579], [-0.146, 8.02, 18.579], [-0.146, 4.007, 18.579], [1.86, 2.002, 20.976], [1.859, 6.016, 20.976], [5.872, 2.003, 20.976], [5.873, 6.016, 20.976], [4.3, 8.022, 20.928], [4.3, 4.009, 20.928], [0.287, 8.022, 20.928], [0.287, 4.009, 20.928], [2.36, 8.022, 22.443], [2.36, 4.009, 22.443], [6.374, 8.023, 22.443], [6.374, 4.009, 22.443], [3.954, 2.002, 22.53], [3.954, 6.015, 22.53], [-0.059, 2.002, 22.53], [-0.059, 6.016, 22.53]]}}], "notes_on_the_results": {"notes": ["at electron barriers under 0.28 eV the Fermi level is inside r²SCAN's own conduction band, whose electrons may hold the barrier up", "a negative interface energy may mean that the two crystals gain by reacting, or may come from where a free chemical potential was put in its range. The barrier is that of the arrangements found, and another search could give a different one"]}, "run_times": ["structure search with the learned potential PET-MAD, 5 runs (128 to 146 atoms): 724 to 1,215 s each on 16 vCPUs (AMD EPYC).", "r²SCAN relaxation in our DFT code, 2 runs (128 to 139 atoms): 131 to 476 s each on 16 vCPUs (AMD EPYC, Intel Xeon).", "r²SCAN single point in our DFT code (139 atoms): 535 s on 60 vCPUs (Intel Xeon).", "r²SCAN single point in our DFT code (128 atoms): 266 s on 16 vCPUs (AMD EPYC)."]}